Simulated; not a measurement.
{"formula": "Sr6Y2Al4O15", "space_group": "C2", "property": "band gap under pressure", "method": {"name": "r²SCAN, from cells of slightly less and more volume with the shape and atoms relaxed, at 0 K", "program": "dft", "known_error": "In our tests of r²SCAN on nine mostly stiff crystals without moments, the gap's dE/d ln V was on average 1.0 eV from the measured one and its dE/dP 7 meV per GPa, though a soft crystal's error per GPa can be many times that."}, "notes": ["The remaining notes are on the crystal's structure and ground state.", "The gap in r²SCAN is typically 20 to 30% too narrow, by our tests."], "structure": {"cell": {"a": 17.579, "b": 5.732, "c": 7.698, "beta": 90.75}, "sites": [["Sr", "2a", 0, 0, 0], ["Sr", "2b", 0, 0.9354, 0.5], ["Sr", "4c", 0.1591, 0.5645, 0.9672], ["Sr", "4c", 0.1733, 0.5452, 0.5043], ["Y", "4c", 0.157, 0.0405, 0.2463], ["Al", "4c", 0.013, 0.5006, 0.2267], ["Al", "4c", 0.1907, 0.0522, 0.7561], ["O", "2a", 0, 0.5041, 0], ["O", "4c", 0.0432, 0.216, 0.272], ["O", "4c", 0.0706, 0.6139, 0.6918], ["O", "4c", 0.0883, 0.7041, 0.2589], ["O", "4c", 0.1371, 0.0327, 0.9482], ["O", "4c", 0.1591, 0.0401, 0.5372], ["O", "4c", 0.2399, 0.3199, 0.7668], ["O", "4c", 0.2394, 0.3292, 0.227]], "relaxed_in": "r²SCAN", "starting_structure": "a calculated one from the Materials Project"}, "values": {"gap_slope_with_pressure_meV_per_GPa": 58.0, "gap_slope_with_log_volume_eV": -5.93, "least_direct_gap_slope_with_log_volume_eV": -5.61, "hydrostatic_bulk_modulus_GPa": 102}, "ground_state": {"method": "r²SCAN", "program": "dft", "energy_above_hull_meV_per_atom": 0, "band_gap_eV": 4.82, "magnetic_order": "none"}, "notes_on_the_results": {"notes": ["With 2% less and more volume (steps of 0.02 in ln V), and the shape and atoms relaxed, the pressure changes by +2.11 and −1.98 GPa, which is a bulk modulus of 102 GPa. Each 1% of volume changes a by 0.37%, b by 0.41% and c by 0.22%, and the angles too.", "The r²SCAN gap changes by +120 meV when squeezed and by −118 meV when stretched, so dE/d ln V is −5.93 eV and dE/dP is 58.0 meV per GPa.", "The least direct gap changes by +113 meV when squeezed and by −111 meV when stretched, so its dE/d ln V is −5.61 eV and its dE/dP is 54.9 meV per GPa."]}, "run_times": {"this_property": ["r²SCAN relaxation in a fixed cell, 7 runs (27 atoms, 120 k-points): from 35 s (3 steps) to 84 s (5 steps) on 16 vCPUs (AMD EPYC), summing to 6.4 min.", "r²SCAN single point with band energies, 3 runs (27 atoms, 24 k-points, bands at 43 k-points): 15 to 18 s each on 16 vCPUs (AMD EPYC), summing to 50 s.", "Together these used 1.9 vCPU-hours."]}}